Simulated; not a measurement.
{"formula": "HfSiO4", "space_group": "I4_1/a", "property": "surface energy and band edges", "of": {"face": "(1 0 1)", "termination": "HfO, with O at 0.26 Å beneath it as cut"}, "method": {"name": "r²SCAN on a slab, with HSE06 for the band edges that are marked so", "program": "dft", "known_error": "In our tests on ten faces, ionisation energies were on average 0.4 eV off in HSE06 and 0.8 in r²SCAN, and up to 1.1 and 1.7 too low (MgO), and seven faces' affinities 0.3 and 0.4 eV off on average, and up to 0.9 and 1.2; the surface energy is untested."}, "notes": ["The band edges are the crystal's own, and leave out the face's states in the gap.", "The cut breaks 22.2 Hf–O (2.13 to 2.26 Å) bonds per nm², for the two new faces together.", "The slab is bare and stoichiometric. A learned potential (PET-OMat) chose its cut and starting positions, from which r²SCAN relaxed it, with its middle held. A reconstruction may have been missed.", "The values leave out spin–orbit coupling.", "The remaining notes are on the crystal's structure and ground state.", "The gap in r²SCAN is typically 20 to 30% too narrow, by our tests."], "values": {"surface_energy_J_per_m2": 1.81, "ionisation_energy_eV": 6.63, "electron_affinity_eV": 1.17, "ionisation_energy_hse06_eV": 7.38, "electron_affinity_hse06_eV": 0.65, "gap_at_face_eV": 4.38, "filled_surface_states_above_valence_top_eV": 0.45, "empty_surface_states_below_conduction_bottom_eV": 0.64, "tensile_surface_stress_averaged_over_directions_N_per_m": 1.1, "outer_atoms_move_out_from_slab_middle_A": {"O": 0.26, "Hf": -0.29}}, "structure": {"origin_choice": 2, "cell": {"a": 4.72, "c": 10.461}, "sites": [["Hf", "4a", 0, 0.25, 0.125], ["Si", "4b", 0, 0.25, 0.625], ["O", "16f", 0.1577, 0.0103, 0.2975]], "relaxed_in": "r²SCAN", "starting_structure": "a calculated one from the Alexandria database", "slab": {"atoms": 60, "thickness_A": 21.5, "surface_cell": {"a": 4.72, "b": 6.2, "gamma": 112.4}}}, "ground_state": {"method": "r²SCAN", "program": "dft", "energy_above_hull_meV_per_atom": 71, "magnetic_order": "none"}, "notes_on_the_results": {"notes": ["Another cut of this face gives 1.87 J/m².", "The remaining notes are on the crystal's structure and ground state.", "The crystal lies 71 meV per atom above another structure of this formula, a measured one (COD 9000852) in space group I4_1/amd."]}, "run_times": {"this_property": ["The learned potential PET-OMat, first guess at the structure, which DFT may not use (12 atoms): 8 s on 4 vCPUs (AMD EPYC).", "The learned potential PET-OMat, screening and relaxations of candidate slabs, 3 runs (at most 128 atoms): from 2.4 min (1 face) to 8.8 min (12 faces) on 16 vCPUs (AMD EPYC), summing to 15 min.", "r²SCAN relaxation in a fixed cell, 8 runs (cell with vacuum): from 14 s (24 atoms, 16 k-points, 4 steps) to 68 s (36 atoms, 12 k-points, 6 steps) on 16 vCPUs (Intel Xeon), summing to 4.3 min.", "r²SCAN single point, 8 runs: from 6 s (12 atoms, 5×5×5 k-mesh) to 20 s (24 atoms, 25 k-points, cell with vacuum) on 4 vCPUs (Intel Xeon), summing to 1.8 min.", "r²SCAN single point, 7 runs (cell with vacuum): from 14 s (36 atoms, 25 k-points) to 1.9 min (72 atoms, 16 k-points) on 16 vCPUs (Intel Xeon), summing to 4.8 min.", "r²SCAN single point with band energies, 4 runs (cell with vacuum): from 40 s to 2.8 min (both of those: 60 atoms, 20 k-points, bands at 29 k-points) on 16 vCPUs (Intel Xeon), summing to 5.8 min.", "r²SCAN single point with band energies, 2 runs (12 atoms, bands at 1 k-point): 4 s (4×4×4 k-mesh) and 4 s (75 k-points) on 4 vCPUs (Intel Xeon).", "HSE06 single point with band energies (12 atoms, 4×4×4 k-mesh, bands at 3 k-points): 15 s on 16 vCPUs (AMD EPYC).", "HSE06 single point, 4 runs (cell with vacuum): from 20 s (24 atoms, 9 k-points) to 45 s (48 atoms, 4 k-points) on 16 vCPUs (Intel Xeon), summing to 2.1 min.", "Together these used 8.8 vCPU-hours.", "These runs were for 4 cuts of its faces together."]}}